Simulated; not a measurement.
{"step": "BCl2* → BCl* + Cl*", "face": "W(110)", "about": "Part of a network of reactions for the thermal atomic layer deposition of W on itself. The slab was cut from the crystal at rev-vdW-DF2's lattice (a = 3.172 Å), and is 6.7 Å thick, with its lowest 50% of atoms held. In rev-vdW-DF2's tests of this slab with Cl, CO and an adatom, a finer k-mesh than the energies' moved an energy of adsorption by up to 0.04 eV (2.1%), a wider cell (where the site was the same) by 0.010 eV (0.5%), and more held layers by 0.02 eV (0.8%), where the percentages are of those energies' mean size.", "method": "Plane-wave PAW DFT in our DFT code. rev-vdW-DF2 made the structures and vibrations, from starts that learned potentials proposed, and r²SCAN+rVV10, optB88-vdW and RPBE are single points on those structures. optB88-vdW is close kin to rev-vdW-DF2, so their agreement shows little, and RPBE has no dispersion, so it binds large fragments too weakly. A star marks what is adsorbed. Each fragment is alone in its cell on a clean face, where a film that grows is crowded and rough. Energies are electronic, with no zero-point energy unless they say so. The slab is W64, with its lowest 32 atoms held, in a cell of 1.14 nm² by 22.5 Å, with a dipole correction. Its k-mesh is 3×3 for structures and 3×3 for energies, which are extrapolated from a Gaussian smearing of 0.2 eV. Each energy had a search for lower electronic states. rev-vdW-DF2's also tested for a magnet, and the other methods have spin only where it found one. Wavenumbers are with the slab held still, so by the reduced mass the stretch of a bond to one of its atoms is too low, by up to about half where that atom is much the lighter. Reactants and products are each at their lowest found, and apart, from runs that aren't among those timed here. Atoms count as bonded within 1.22 times the sum of their covalent radii plus 0.1 Å, and hollows of different stacking aren't told apart.", "search": "The learned potential PET-MAD began 18 scans and 40 guesses with the bonds half made, and refined the lowest, which it also tried at 24 other places. Another learned potential climbed from 32 copies of the lowest tops. DFT tried 3 of the lowest paths, and a lower one may exist. Moves between sites and conformers are taken to be faster than the step. One calculator jumped between all these structures, which is the likely cause of any warning on its trajectory's energy.", "known_errors": ["Against 15 barriers of small molecules on Ru, Rh, Ir and NiAl, derived from measurements (three are those of functionals that match molecular beams, one of them RPBE), the mean absolute error was 0.41 eV (46% of the mean size) in rev-vdW-DF2, 0.50 (55%) in r²SCAN+rVV10, 0.35 (39%) in optB88-vdW and 0.16 (18%) in RPBE. On average rev-vdW-DF2 put the 7 from the gas 0.56 eV (77%) too low, the 5 splittings on the surface 0.29 eV (31%) too low and the 3 recombinations 0.28 eV (22%) too high. In rev-vdW-DF2, 29 differences between them of over 0.2 eV (0.87 on average) were 58% off, and 86% had the right sign. So rev-vdW-DF2 missed our pass mark (0.2 eV and 25%, with differences under 50% off and 85% right in sign). RPBE met it. Trends between faces are barely tested. No measured case had a halogen, a precursor or a large ligand, or was on Mo or a silicide.", "A random 162 steps were searched again on PET-MAD alone, about three times as hard and from another seed. In rev-vdW-DF2 its top was over 0.1 eV lower (about 14% of a typical barrier) in 24, and that much higher in 11. Only 10 of the lower ones were converged saddles that lead to the products, and those were at most 0.5 eV lower.", "As a test of the program alone, VASP made r²SCAN+rVV10 single points on the same structures for 1099 steps of smaller fragments without spin. Its barriers differed from our DFT code's by a mean 0.004 eV (0.6% of their mean size), and by at most 0.03."], "outcome": "The top is a saddle that was converged on DFT's forces, with a negative curvature along its mode. DFT relaxations from its two sides gave the structures before and after it. Those could stop at 0.05 eV/Å, so either may be a shelf and no true minimum.", "top_above_the_reactants_eV": {"rev-vdW-DF2": 0.06, "r²SCAN+rVV10": 0.06, "optB88-vdW": 0.04, "RPBE": 0.05, "range": "0.02 eV, of values near zero (0.02 eV without RPBE)"}, "reaction_energy_eV": {"rev-vdW-DF2": -1.19, "r²SCAN+rVV10": -1.31, "optB88-vdW": -1.2, "RPBE": -1.31, "range": "0.12 eV, 10% of their mean size (0.12 eV without RPBE)", "signs": "agree"}, "rates": {"about": "By transition-state theory, at kT/h over the highest in free energy of the top and the two sides, with no tunnelling, diffusion or count of equivalent paths. Where two fragments meet, a constant is per site, and is to be multiplied by both coverages. The adsorbate's atoms vibrate harmonically on a rigid slab, with imaginary modes and those under 50 cm⁻¹ raised to that, which understates the entropy of what is loosely bound.", "°C": [200, 300, 400], "forward": {"rev-vdW-DF2_zero_point_change_to_the_top_eV": -0.02, "rev-vdW-DF2_prefactor_over_the_top_at_300_°C_per_s": "7.3e+12", "log10_rate_constant_per_s": {"rev-vdW-DF2": [12.4, 12.5, 12.6], "r²SCAN+rVV10": [12.3, 12.5, 12.5], "optB88-vdW": [12.6, 12.7, 12.7], "RPBE": [12.5, 12.6, 12.7], "range": [0.3, 0.2, 0.2], "range_without_RPBE": [0.3, 0.2, 0.2]}}, "backward": {"rev-vdW-DF2_zero_point_change_to_the_top_eV": -0.02, "rev-vdW-DF2_prefactor_over_the_top_at_300_°C_per_s": "3.4e+12", "log10_rate_constant_per_s": {"rev-vdW-DF2": [-0.5, 1.8, 3.4], "r²SCAN+rVV10": [-1.9, 0.6, 2.4], "optB88-vdW": [-0.5, 1.8, 3.4], "RPBE": [-1.8, 0.7, 2.5], "range": [1.4, 1.2, 1.0], "range_without_RPBE": [1.4, 1.2, 1.0]}}}, "in_rev-vdW-DF2": {"apart": {"BCl2*": "Cl to 2 W; B to 3 W; Cl to 1 W", "BCl*": "B to 4 W", "Cl*": "Cl to 3 W"}, "along_the_path": {"before": {"eV_against_the_top_on_the_structures_mesh": -0.06, "parting_Cl1–B2_Å": 1.94, "bonded": "Cl to 2 W; B to 3 W; Cl to 1 W"}, "top": {"eV_against_the_top_on_the_structures_mesh": 0.0, "parting_Cl1–B2_Å": 2.23, "bonded": "Cl to 2 W; B to 3 W; Cl to 1 W"}, "after": {"eV_against_the_top_on_the_structures_mesh": -0.75, "parting_Cl1–B2_Å": 2.97, "bonded": "Cl to 3 W; B to 3 W"}}, "at_the_top": {"bonds_to_the_slab_Å": {"Cl1–W(s)": [2.56, 2.6], "B2–W(s)": [2.17, 2.33, 2.48], "Cl3–W(s)": [2.87]}, "own_bonds_Å": {"Cl1–B2": 2.23, "B2–Cl3": 1.81}, "bader_charge_e": -0.98, "bader_charges_e": {"Cl1": -0.54, "B2": 0.22, "Cl3": -0.66}, "work_function_eV": {"clean": 5.02, "with_it": 4.95}, "d_band_centre_of_the_bonded_atoms_when_clean_eV": 0.0, "largest_move_of_a_slab_atom_Å": 0.08, "wavenumbers_cm-1": "161i 60 100 111 138 225 292 382 732", "structure_Å": "Cl1 0.00 0.00 2.20; B2 0.67 -2.03 1.58; Cl3 1.77 -2.64 2.88; W(s) -1.48 -0.19 0.07; W(s) 1.34 -0.21 0.03; W(s) -0.58 -2.85 0.01; W(s) 2.26 -2.81 0.06"}}, "run_times": ["a search for a fragment's poses with the learned potential PET-MAD (67 atoms): 215 s on 16 vCPUs (Intel Xeon).", "a search for a step's saddles with the learned potential PET-MAD (67 atoms): 192 s on 16 vCPUs (AMD EPYC).", "rev-vdW-DF2 search for a saddle and its ends in our DFT code, with the learned potential PET-MAD choosing the steps (67 atoms): 1,905 s on 16 vCPUs (Intel Xeon).", "rev-vdW-DF2 relaxation of a slab in our DFT code (64 atoms): 78 s on 16 vCPUs (Intel Xeon).", "rev-vdW-DF2 single point on a slab in our DFT code, with a search for lower electronic states, 3 runs (64 to 67 atoms): 35 to 337 s each on 16 vCPUs (AMD EPYC).", "r²SCAN+rVV10 single point on a slab in our DFT code, with a search for lower electronic states, 2 runs (64 to 67 atoms): 196 to 231 s each on 16 vCPUs (Intel Xeon).", "optB88-vdW single point on a slab in our DFT code, with a search for lower electronic states, 2 runs (64 to 67 atoms): 75 to 96 s each on 16 vCPUs (AMD EPYC, Intel Xeon).", "RPBE single point on a slab in our DFT code, with a search for lower electronic states, 2 runs (64 to 67 atoms): 36 to 86 s each on 16 vCPUs (AMD EPYC, Intel Xeon).", "searches for saddles and their ends with a learned potential, and not DFT (67 atoms): 10 s on one shared H100.", "rev-vdW-DF2 force constants of an adsorbate by finite differences in our DFT code (67 atoms): 470 s on 16 vCPUs (AMD EPYC)."]}